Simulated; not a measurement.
{"formula": "LaGaSi", "space_group": "I4_1md", "property": "relaxed structure and formation energy", "method": {"name": "r²SCAN", "program": "dft", "known_error": "On alloys and other crystals with few anions or none in our tests, it missed measured formation enthalpies by 0.05 eV per atom and volumes by 1.5% on average. Its competing phases and elements may have used any of our builds. Put on one zero, their energies agreed within 0.13 meV per atom in nine of ten, but about one magnetic run in fifty ended in another state."}, "notes": ["A learned potential took the relaxation's first steps, and DFT finished it. No distortion of lower symmetry was looked for, except any that an order of spins or orbitals brings, so the crystal may be unstable against one.", "The hull is built from a list of measured and predicted phases of these elements, in the same method. Most of those were relaxed by a learned potential and then loosely by DFT, which in a few left the potential's cell as it was.", "The states at the Fermi level are averaged over about 0.1 eV.", "The formation energy is relative to double hcp La, α-Ga and diamond Si.", "Our list of phases has no other structure of this formula, so none was compared.", "The relaxed crystal is itself among the listed phases, one from the Materials Project."], "structure": {"cell": {"a": 4.33, "c": 14.36}, "sites": [["La", "4a", 0, 0, 0], ["Ga", "4a", 0, 0, 0.417], ["Si", "4a", 0, 0, 0.5842]], "relaxed_in": "r²SCAN", "before_relaxation": {"source": "a calculated one from the Materials Project", "space_group": "I4_1md", "cell": {"a": 4.327, "c": 14.363}, "sites": [["La", "4a", 0, 0, 0], ["Ga", "4a", 0, 0, 0.4171], ["Si", "4a", 0, 0, 0.584]]}}, "values": {"formation_energy_eV_per_atom": -0.81, "energy_above_hull_meV_per_atom": 0, "cohesive_energy_eV_per_atom": 4.62, "band_gap_eV": 0.0, "states_at_fermi_level_per_eV_per_atom": 0.26, "unenhanced_sommerfeld_coefficient_mJ_per_K2_per_mol_of_atoms": 0.62, "density_g_per_cm3": 5.84, "volume_Å3_per_atom": 22.44, "magnetic_order": "none", "dimensions_of_bonding": 3, "is_polar": true, "nearest_neighbours_Å": {"Ga–Si": 2.4, "La–Si": 3.22}, "neighbours": {"La": "6 Si (2 at 3.22 and 4 at 3.29 Å) and 6 Ga (2 at 3.23 and 4 at 3.29 Å)", "Ga": "3 Si (1 at 2.40 and 2 at 2.47 Å) and 6 La (2 at 3.23 and 4 at 3.29 Å)", "Si": "3 Ga (1 at 2.40 and 2 at 2.47 Å) and 6 La (2 at 3.22 and 4 at 3.29 Å)"}, "lowest_mixture_of_other_formulas": [{"formula": "La3Ga4Si2", "space_group": "C2/m", "share_of_atoms": 0.75, "formation_energy_eV_per_atom": -0.827, "structure_is_from": "Alexandria"}, {"formula": "LaSi2", "space_group": "I4_1/amd", "share_of_atoms": 0.25, "formation_energy_eV_per_atom": -0.705, "structure_is_from": "the Materials Project"}], "energy_above_that_mixture_meV_per_atom": -14}, "notes_on_the_results": {"notes": ["No lower state came from starting with parallel spins.", "It has no gap, as the valence and conduction bands overlap, by at least 0.50 eV."]}, "run_times": {"relaxation_and_ground_state": ["The learned potential PET-MAD, first guess at the structure, which DFT may not use (6 atoms): 11 s on 4 vCPUs (AMD EPYC).", "r²SCAN single point, 5 runs (6 atoms): from 9 s (243 k-points, light settings) to 17 s (243 k-points, spin-polarised, light settings) on 4 vCPUs, summing to 64 s.", "r²SCAN relaxation (6 atoms, 288 k-points, 4 steps): 17 s on 4 vCPUs (AMD EPYC).", "r²SCAN relaxation (6 atoms, 800 k-points, 4 steps): 12 s on 16 vCPUs (AMD EPYC).", "r²SCAN single point with band energies (6 atoms, 400 k-points, bands at 172 k-points): 26 s on 4 vCPUs (AMD EPYC).", "r²SCAN single point with band energies (6 atoms, 400 k-points, bands at 547 k-points): 14 s on 16 vCPUs (AMD EPYC).", "r²SCAN single point with band energies, 2 runs (6 atoms, 400 k-points): 16 s (bands at 69 k-points) and 16 s (bands at 63 k-points) on 4 vCPUs (AMD EPYC).", "Together these used 17 vCPU-minutes."]}}